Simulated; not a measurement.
{"formula": "ZrAu5", "space_group": "P-62m", "property": "relaxed structure and formation energy", "method": {"name": "r²SCAN", "program": "our DFT code", "known_error": "On alloys and other crystals with few anions or none in our tests, it missed measured formation enthalpies by 0.05 eV per atom and volumes by 1.5% on average. Its competing phases and elements may have used any of our builds. Put on one zero, their energies agreed within 0.13 meV per atom in nine of ten, but about one magnetic run in fifty ended in another state."}, "notes": ["A learned potential took the relaxation's first steps, and DFT finished it. No distortion of lower symmetry was looked for, except any that an order of spins or orbitals brings, so the crystal may be unstable against one.", "The values with spin–orbit coupling rest on a further run, with no atom moved. All the others leave it out. In our tests on six compounds, our DFT code and VASP differed by 0.01 eV per atom on average in the coupling's effect on the formation energy.", "The hull is built from a list of measured and predicted phases of these elements, in the same method. Most of those were relaxed by a learned potential and then loosely by DFT, which in a few left the potential's cell as it was.", "In our tests the cohesive energies of 22 transition metals missed by 0.4 eV per atom on average, and a compound carries its elements' errors in proportion.", "The states at the Fermi level are averaged over about 0.1 eV.", "A label such as Au1 counts that element's sites, in the structure's order.", "The formation energy is relative to ω-Zr (lower in r²SCAN than its usual form) and fcc Au.", "Our list of phases has no other structure of this formula, so none was compared."], "structure": {"cell": {"a": 5.028, "c": 4.952}, "sites": [["Zr", "1a", 0, 0, 0], ["Au", "2c", "1/3", "2/3", 0], ["Au", "3g", 0.3258, 0, 0.5]], "relaxed_in": "r²SCAN", "before_relaxation": {"source": "a calculated one from the Alexandria database", "space_group": "P-62m", "cell": {"a": 5.077, "c": 4.993}, "sites": [["Zr", "1a", 0, 0, 0], ["Au", "2c", "1/3", "2/3", 0], ["Au", "3g", 0.3256, 0, 0.5]]}}, "values": {"formation_energy_eV_per_atom": -0.333, "energy_above_hull_meV_per_atom": 54, "cohesive_energy_eV_per_atom": 4.13, "band_gap_eV": 0.0, "states_at_fermi_level_per_eV_per_atom": 0.64, "unenhanced_sommerfeld_coefficient_mJ_per_K2_per_mol_of_atoms": 1.52, "density_g_per_cm3": 16.48, "volume_Å3_per_atom": 18.07, "magnetic_order": "none", "formation_energy_with_spin_orbit_eV_per_atom": -0.35, "band_gap_with_spin_orbit_eV": 0.0, "states_at_fermi_level_with_spin_orbit_per_eV_per_atom": 0.61, "dimensions_of_bonding": 3, "is_polar": false, "nearest_neighbours_Å": {"Au–Au": 2.84, "Zr–Au": 2.9}, "neighbours": {"Zr": "12 Au (6 at 2.90 and 6 at 2.97 Å) [anticuboctahedron]", "Au1": "9 Au (3 at 2.90 and 6 at 3.00 Å) and 3 Zr at 2.90 Å [anticuboctahedron]", "Au2": "10 Au (2 at 2.84, 4 at 2.94 and 4 at 3.00 Å) and 2 Zr at 2.97 Å [anticuboctahedron]"}, "lowest_mixture_of_other_formulas": [{"formula": "ZrAu4", "space_group": "Pnma", "share_of_atoms": 0.833, "formation_energy_eV_per_atom": -0.464, "structure_is_from": "the Materials Project"}, {"formula": "Au", "share_of_atoms": 0.167}], "energy_above_that_mixture_meV_per_atom": 54}, "notes_on_the_results": {"notes": ["The relaxed crystal is itself among the listed phases, one from Alexandria.", "No lower state came from starting with parallel or opposed spins."]}, "run_times": {"relaxation_and_ground_state": ["The learned potential PET-MAD, first guess at the structure, which DFT may not use (6 atoms): 13 s on 4 vCPUs (AMD EPYC).", "Our DFT code, r²SCAN single point, 11 runs: from 8 s (6 atoms, 7×7×7 k-mesh, light settings) to 48 s (12 atoms, 168 k-points, spin-polarised, light settings) on 4 vCPUs (AMD EPYC), summing to 3.2 min.", "Our DFT code, r²SCAN single point (12 atoms, 192 k-points, spin-polarised, light settings): 11 s on 16 vCPUs (AMD EPYC).", "Our DFT code, r²SCAN relaxation (6 atoms, 8×8×8 k-mesh, 5 steps): 24 s on 4 vCPUs (AMD EPYC).", "Our DFT code, r²SCAN single point with band energies (6 atoms, 8×8×8 k-mesh, bands at 171 k-points): 22 s on 4 vCPUs (AMD EPYC).", "Our DFT code, r²SCAN single point with density of states (6 atoms, 6×6×6 k-mesh, 12×12×12 k-mesh for the density of states): 17 s on 4 vCPUs (AMD EPYC).", "Our DFT code, r²SCAN+SOC single point with density of states (6 atoms, 6×6×6 k-mesh, 12×12×12 k-mesh for the density of states): 17 s on 16 vCPUs (AMD EPYC).", "Together these used 25 vCPU-minutes."]}}